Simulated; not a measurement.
{"formula": "Sr2Sn3Ge", "space_group": "Pmm2", "property": "Mössbauer parameters", "of": {"nucleus": "119Sn"}, "method": {"name": "r²SCAN", "program": "dft", "known_error": "In our tests its isomer shifts missed 27 measured ones by 0.12 mm/s on average, and its splittings were typically a quarter off, and too large for tin(II)."}, "notes": ["The parameters are for atoms at rest. Velocities are for the γ ray of 23.87 keV. The splitting has the sign of eQVzz, for the excited level's tabulated quadrupole moment Q of −132 mb (Stone, IAEA, INDC(NDS)-0833, 2021). A site's number counts its element's sites in the structure's order.", "The isomer shift is against CaSnO₃ or SnO₂, from the density at the nucleus by a straight line that is fitted to the measured shifts of 27 sites. How well it ranks similar crystals hasn't been tested.", "Spin–orbit coupling is left out, which can move the gradients at and beside Sn. In our tests it moved some heavy elements' by next to nothing, and Bi's in Bi₂Se₃ by over half.", "Where the asymmetry is near 1, the signs and Vzz's axis say little."], "values": {"sites": {"Sn1": {"isomer_shift_mm_per_s": 2.26, "quadrupole_splitting_mm_per_s": 1.06, "Vzz_1e21_V_per_m2": 11.1, "asymmetry": 0.97}, "Sn2": {"isomer_shift_mm_per_s": 2.27, "quadrupole_splitting_mm_per_s": -1.04, "Vzz_1e21_V_per_m2": 12.5, "asymmetry": 0.15, "Vzz_axis": "along c (towards a neighbouring Sn)"}, "Sn3": {"isomer_shift_mm_per_s": 2.24, "quadrupole_splitting_mm_per_s": -0.9, "Vzz_1e21_V_per_m2": 10.9, "asymmetry": 0.1, "Vzz_axis": "along c (towards a neighbouring Ge)"}}, "mean_isomer_shift_mm_per_s": 2.26}, "structure": {"cell": {"a": 4.43, "b": 4.637, "c": 9.209}, "sites": [["Sr", "1a", 0, 0, 0], ["Sr", "1c", 0.5, 0, 0.4724], ["Sn", "1b", 0, 0.5, 0.3081], ["Sn", "1b", 0, 0.5, 0.6396], ["Sn", "1d", 0.5, 0.5, 0.8318], ["Ge", "1d", 0.5, 0.5, 0.1358]], "relaxed_in": "r²SCAN", "starting_structure": "a calculated one from the Alexandria database"}, "ground_state": {"method": "r²SCAN", "program": "dft", "energy_above_hull_meV_per_atom": 113, "magnetic_order": "none"}, "notes_on_the_results": {"notes": ["At Sn1 the asymmetry is so near 1 that the quadrupole splitting and Vzz have no sign.", "By Löwdin's projections, Sn1's valence shell holds 1.39 s and 2.70 p electrons, of which the p orbital along the axis of Vzz holds 1.06 electrons, and the two across it 0.82 each on average; Sn2's valence shell holds 1.41 s and 2.76 p electrons, of which the p orbital along the axis of Vzz holds 0.80 electrons, and the two across it 0.98 each on average; Sn3's valence shell holds 1.39 s and 2.72 p electrons, of which the p orbital along the axis of Vzz holds 0.79 electrons, and the two across it 0.97 each on average. These counts move charge from anions to cations, so they compare only between sites with like neighbours, and to about 0.03 electron. In our tests such counts followed large changes of a gradient, but not always those of about 10%. In a few test crystals an s electron was worth about +3.6 mm/s of shift, and a p electron −0.4."]}, "run_times": {"this_property": ["r²SCAN single point with electric field gradients (6 atoms, 2,156 k-points): 31 s on 16 vCPUs (Intel Xeon).", "r²SCAN single point with electric field gradients (6 atoms, 990 k-points): 90 s on 4 vCPUs (Intel Xeon).", "r²SCAN single point (6 atoms, 448 k-points): 64 s on 4 vCPUs (Intel Xeon).", "Together these used 19 vCPU-minutes."]}}